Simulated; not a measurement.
{"material": "A free film of monoclinic (P2₁/c) HfO2 with (110) faces, 8 layers of cations thick, in a 2×1 cell, at its crystal's own lattice, bare", "series": ["A free film of monoclinic (P2₁/c) HfO2 with (110) faces, 8 layers of cations thick, at its crystal's own lattice, bare. What changes is the cell, in which a larger one allows more reconstructions.", "A free film of a compound in the phase monoclinic (P2₁/c) with (110) faces, 8 layers of cations thick, in a 2×1 cell, at its crystal's own lattice, bare. What changes is the compound."], "method": "Plane-wave PAW DFT in VASP 6.6.1, with static nuclei and a 600 eV cutoff, on a neutral periodic film of Hf32O64 with 14 Å of vacuum and a dipole correction. It was cut from the crystal's r²SCAN+rVV10 structure (indexed on a cell of 5.087, 5.183 and 5.249 Å at 90.0°, 99.3° and 90.0°), with a face of 10.498 × 7.262 Å at 96.5°. Energies are on a 1×1 k-mesh that is shifted off Γ. Levels are on a 1×2 one with Γ, which can miss a band's edge, and so are HSE06's energies, as differences from r²SCAN+rVV10's. One-shot HSE06 is HSE06's energy and levels on r²SCAN+rVV10's orbitals, without self-consistency. There is no vibrational energy, substrate or electrode. The learned potential PET-MAD, with an electrostatic term of ours, relaxed 1175 arrangements of a face on 3 cuts of the crystal, with the inside held, and then 33 whole films. With its steps, r²SCAN+rVV10 relaxed 2 structures, and this is the lowest that keeps the phase. The others ended +0.58 eV from it. No larger cell was searched, and no other phase unless the film fell into it. Every atom was free, with no symmetry. The other functionals' values are single points on that structure and on its crystal's. By our own marks, a film keeps its phase if at most a twentieth of its middle layers' bonds break, as few are new, and as vectors they lie within 0.42 Å of the crystal's on average. A bond that moves by over 1.2 Å counts as broken.", "known_errors": ["r²SCAN+rVV10's bare surface energies, as means over Wulff shapes, against 17 measured on oxides, nearly all by calorimetry on powders: 28% off on average (our mark is 25%), and 7 are too large in size; the changes between them are 79% off (mark 50%), and 37 of 49 go the right way. This missed our marks. The measurements disagree too: monoclinic ZrO2 has 3.45 J/m² by its heat of solution (Radha et al., 2009), and 1.93 by that of adsorbing water (Drazin and Castro, 2015).", "r²SCAN+rVV10's shifts of the outer atoms, against 18 from diffraction on TiO2, Al2O3, MgO and ZnO: 64% off on average (our mark is 40%), and 12 are too large in size; 16 of 18 have the right sign. This missed our marks.", "The crystals' ionisation energies in HSE06, one-shot or self-consistent, against 9 from photoemission on oxides and GaN: 7% off on average (our mark is 10%), and 3 are too large in size; the changes between them are 71% off (mark 50%), and 24 of 27 go the right way. This missed our marks.", "A search with twice the effort, from another seed, found a lower form, by over 0.02 J/m², in 0 of 40 bare films that keep their phase. The largest gain was 0.00 J/m², or 0% of their mean surface energy.", "The records give the forms so found, but a film with no such start may have missed as much.", "In PBEsol, Quantum ESPRESSO's energies for each area differ from VASP's by 1.1% on average, in 82 of our bare films.", "On average over the 348 of our bare HfO2 films that had both, one-shot HSE06 differs from self-consistent HSE06 by 0.3% in the energy for each area, +0.05 eV (+0.6%) in the ionisation energy and +0.13 eV (+2.5%) in the gap.", "Another code, our DFT code, with its own PAW files, puts the polar, antipolar and tetragonal crystals' r²SCAN+rVV10 energies over the monoclinic's within 2.1 meV per cation of VASP's, and within 3.5%."], "thickness_at_the_crystal's_density_nm": 1.44, "r²SCAN+rVV10_phase": "Of the 156 bonds that its middle has as cut, it has broken 0, and it has made 0 new. As vectors they lie 0.09 Å from the crystal's. The coordination there is 6.7. So it keeps its phase.", "energies": {"about": "The film's energy over that of its crystal, for the area of its two faces, so it's their mean.", "surface_energy_J_per_m2": {"r²SCAN+rVV10": 1.9, "r²SCAN": 1.662, "PBEsol": 1.53, "LDA": 1.719, "one-shot HSE06": 1.515, "spread_as_percent_of_the_main_value": 20}, "the_compound's_usual_phase": "monoclinic (P2₁/c)", "the_film's_energy_over_that_phase's_crystal_meV_per_cation": {"r²SCAN+rVV10": 561.5, "r²SCAN": 491.1, "PBEsol": 452.0, "LDA": 508.1, "one-shot HSE06": 447.7}}, "r²SCAN+rVV10_stress": {"about": "The film's stress beyond its crystal's, as the mean of its two faces. It's positive where a face would shrink, and x is along the cell's first axis.", "surface_stress_N_per_m": {"xx": -2.41, "yy": 1.7, "xy": 0.23}}, "levels_eV": {"the_top's_vacuum_over_the_bottom's": {"r²SCAN+rVV10": 0.0, "r²SCAN": 0.0, "PBEsol": 0.0, "LDA": 0.0}, "about_the_edges": "Against the vacuum beside each face. The film's own edges are its last filled and first empty levels, wherever in the film they lie. The crystal's edges are those of the bulk, placed by the mean potential at the middle layers' cations, so they leave out surface states and confinement.", "the_film's_own_edges": {"r²SCAN+rVV10": {"top": {"ionisation_energy": 6.09, "electron_affinity": 1.78}, "bottom": {"ionisation_energy": 6.09, "electron_affinity": 1.78}, "gap": 4.31}, "one-shot HSE06": {"top": {"ionisation_energy": 6.83, "electron_affinity": 1.52}, "bottom": {"ionisation_energy": 6.83, "electron_affinity": 1.52}, "gap": 5.32}}, "the_crystal's_edges": {"r²SCAN+rVV10": {"top": {"ionisation_energy": 6.19, "electron_affinity": 1.64}, "bottom": {"ionisation_energy": 6.2, "electron_affinity": 1.64}, "gap": 4.56}, "one-shot HSE06": {"top": {"ionisation_energy": 6.93, "electron_affinity": 1.18}, "bottom": {"ionisation_energy": 6.93, "electron_affinity": 1.18}, "gap": 5.75}}}, "r²SCAN+rVV10_structure": {"about": "Coordinations are Hoppe's effective ones, with their weighted bond lengths. An anion's charge is Bader's, with its hydrogens'. A face's anions are those down to 1.2 Å under its outer layer of cations.", "space_group_within_0.05_A": "P-1", "its_cut_leaves_two_like_faces": true, "the_crystal": {"coordination": 6.8, "bond_A": 2.125, "bader_charge_e": 2.65, "anions": ["8 O on 3 cations at 2.08 Å, -1.30 e", "8 O on 4 cations at 2.19 Å, -1.35 e"]}, "layers_of_cations_from_the_top": {"coordination": [5.3, 6.5, 6.7, 6.7, 6.7, 6.7, 6.5, 5.3], "bond_A": [2.063, 2.122, 2.117, 2.123, 2.123, 2.117, 2.122, 2.063], "bader_charge_e": [2.58, 2.63, 2.65, 2.65, 2.65, 2.65, 2.63, 2.58]}, "spacings_between_them_A": [1.256, 2.256, 1.427, 2.163, 1.427, 2.256, 1.256], "their_changes_from_the_crystal's_percent": [-16.5, 7.3, -5.1, 2.9, -5.1, 7.3, -16.5], "each_face's_anions_and_any_foreign_ones_inside": {"top": ["2 O on 2 cations at 1.98 Å, -1.25 e", "8 O on 3 cations at 2.10 Å, -1.31 e"], "bottom": ["2 O on 2 cations at 1.98 Å, -1.25 e", "8 O on 3 cations at 2.10 Å, -1.31 e"]}, "cell_A": [[10.498, 0.0, 0.0], [-0.822, 7.215, 0.0], [0.0, 0.0, 26.9]], "fractional_positions": {"O": "0.6814 0.5177 0.7404; 0.1814 0.5177 0.7404; 0.9446 0.5330 0.7381; 0.4446 0.5330 0.7381; 0.7451 0.9245 0.7354; 0.2451 0.9245 0.7354; 0.0063 0.0131 0.7267; 0.5063 0.0131 0.7267; 0.8745 0.2549 0.6858; 0.3745 0.2549 0.6858; 0.1314 0.3223 0.6646; 0.6314 0.3223 0.6646; 0.9459 0.7427 0.6623; 0.4459 0.7427 0.6623; 0.6930 0.7316 0.6580; 0.1930 0.7316 0.6580; 0.7340 0.0360 0.6094; 0.2340 0.0360 0.6094; 0.9855 0.0491 0.6063; 0.4855 0.0491 0.6063; 0.8033 0.4425 0.6033; 0.3033 0.4425 0.6033; 0.0600 0.5260 0.5806; 0.5600 0.5260 0.5806; 0.9106 0.7651 0.5543; 0.4106 0.7651 0.5543; 0.1679 0.8561 0.5310; 0.6679 0.8561 0.5310; 0.4894 0.2453 0.5269; 0.9894 0.2453 0.5269; 0.2407 0.2535 0.5251; 0.7407 0.2535 0.5251; 0.7743 0.5549 0.4749; 0.2743 0.5549 0.4749; 0.0256 0.5632 0.4731; 0.5256 0.5632 0.4731; 0.8472 0.9524 0.4690; 0.3472 0.9524 0.4690; 0.1044 0.0434 0.4457; 0.6044 0.0434 0.4457; 0.9550 0.2825 0.4194; 0.4550 0.2825 0.4194; 0.2117 0.3661 0.3967; 0.7117 0.3661 0.3967; 0.5296 0.7594 0.3937; 0.0296 0.7594 0.3937; 0.2811 0.7725 0.3906; 0.7811 0.7725 0.3906; 0.8220 0.0768 0.3420; 0.3220 0.0768 0.3420; 0.0691 0.0658 0.3377; 0.5691 0.0658 0.3377; 0.3837 0.4861 0.3354; 0.8837 0.4861 0.3354; 0.1405 0.5536 0.3142; 0.6405 0.5536 0.3142; 0.5088 0.7953 0.2734; 0.0088 0.7953 0.2734; 0.7699 0.8839 0.2646; 0.2699 0.8839 0.2646; 0.0705 0.2754 0.2619; 0.5705 0.2754 0.2619; 0.3337 0.2907 0.2596; 0.8337 0.2907 0.2596", "Hf": "0.0374 0.3000 0.7262; 0.5374 0.3000 0.7262; 0.0849 0.7576 0.7214; 0.5849 0.7576 0.7214; 0.8053 0.5067 0.6801; 0.3053 0.5067 0.6801; 0.8443 0.9749 0.6741; 0.3443 0.9749 0.6741; 0.0796 0.8049 0.5970; 0.5796 0.8049 0.5970; 0.6263 0.2745 0.5895; 0.1263 0.2745 0.5895; 0.8489 0.0171 0.5436; 0.3489 0.0171 0.5436; 0.8917 0.4894 0.5368; 0.3917 0.4894 0.5368; 0.1233 0.3191 0.4632; 0.6233 0.3191 0.4632; 0.1661 0.7914 0.4564; 0.6661 0.7914 0.4564; 0.8888 0.5340 0.4105; 0.3888 0.5340 0.4105; 0.9354 0.0036 0.4030; 0.4354 0.0036 0.4030; 0.1707 0.8335 0.3259; 0.6707 0.8335 0.3259; 0.2098 0.3018 0.3199; 0.7098 0.3018 0.3199; 0.9302 0.0509 0.2786; 0.4302 0.0509 0.2786; 0.9776 0.5084 0.2738; 0.4776 0.5084 0.2738"}}, "run_times": ["a crystal's r²SCAN+rVV10 relaxation in VASP, with steps from PET-MAD (12 atoms): 473 s on 16 vCPUs (AMD EPYC).", "a search of the faces with the learned potential PET-MAD, 7 runs (48 to 96 atoms): 143 to 996 s each on 16 vCPUs (AMD EPYC, Intel Xeon).", "a film's r²SCAN+rVV10 relaxation in VASP, with steps from PET-MAD, 3 runs (48 to 96 atoms): 497 to 1,168 s each on 16 vCPUs (AMD EPYC, Intel Xeon).", "relaxations with the learned potential PET-MAD, 4 runs (48 to 96 atoms): 19 to 45 s each on 8 vCPUs (AMD EPYC, Intel Xeon).", "a film's single points in VASP, in r²SCAN+rVV10, r²SCAN, PBEsol and the LDA, with Bader's charges by critic2 (96 atoms): 2,427 s on 16 vCPUs (AMD EPYC).", "a film's one-shot HSE06 single point in VASP, after one in r²SCAN+rVV10 (96 atoms): 1,111 s on 32 vCPUs (AMD EPYC).", "a crystal's single points in VASP, in r²SCAN+rVV10, r²SCAN, PBEsol and the LDA, with Bader's charges by critic2 (24 atoms): 327 s on 8 vCPUs (AMD EPYC).", "a crystal's one-shot HSE06 single point in VASP, after one in r²SCAN+rVV10 (24 atoms): 150 s on 16 vCPUs (Intel Xeon).", "a crystal's single points in VASP, in r²SCAN+rVV10, r²SCAN, PBEsol and the LDA, with Bader's charges by critic2 (12 atoms): 176 s on 16 vCPUs (AMD EPYC).", "a crystal's one-shot HSE06 single point in VASP, after one in r²SCAN+rVV10 (12 atoms): 135 s on 8 vCPUs (AMD EPYC)."]}